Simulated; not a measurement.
{"formula": "MoSe2", "space_group": "P6_3/mmc", "property": "dielectric response", "method": {"name": "r²SCAN perturbation theory for the field, and r²SCAN+rVV10 finite displacements for the vibrations, at 0 K", "program": "dft", "known_error": "In our tests against measurements, in r²SCAN, electronic permittivities over 5, in transition metals' compounds, were typically 16% too high (12 crystals), and static ones under 20 in those compounds were 13% off (10, mostly measured at room temperature)."}, "notes": ["In our tests on crystals that have gaps under 1.5 eV and no Pb or Bi, the electronic permittivity was up to 40% off.", "The indices and the reflectance, at normal incidence, hold well below the gap and above the vibrations, and the polarisability is by Clausius and Mossotti's relation. A single permittivity is a mean over directions, and the single index and the reflectance follow from the mean electronic permittivity. The principal indices are listed lowest first, and the birefringence is their spread.", "Tensors have x along a and y in the plane of a and b, and a Born tensor is that of the atom at its site's listed position, with a row for each direction of the field.", "The listed frequencies are harmonic, at Γ and transverse, with each degenerate set given once. Stability away from Γ wasn't calculated.", "The remaining notes are on the crystal's structure and ground state.", "A real form can lie above another if it is made at high pressure or temperature. DFT can also misrank two forms, as r²SCAN puts rutile above anatase, and hcp Co above bcc."], "caution": "Some of these results are doubtful; see the notes after them.", "values": {"static_permittivity": 13.1, "electronic_permittivity": 12.8, "ionic_permittivity": 0.29, "refractive_index": 3.58, "principal_refractive_indices": [2.539, 3.994, 3.994], "birefringence": 1.456, "reflectance_below_the_gap": 0.317, "electronic_polarisability_Å3_per_formula_unit": 11.9, "static_permittivity_tensor": [[16.4, 0, 0], [0, 16.4, 0], [0, 0, 6.49]], "electronic_permittivity_tensor": [[16.0, 0, 0], [0, 16.0, 0], [0, 0, 6.45]], "born_charges_e": [{"site": "Mo", "mean": -1.28, "tensor": [[-1.6, 0, 0], [0, -1.6, 0], [0, 0, -0.65]]}, {"site": "Se", "mean": 0.64, "tensor": [[0.8, 0, 0], [0, 0.8, 0], [0, 0, 0.33]]}], "infrared_active_frequencies_cm-1": [287, 353], "permittivity_that_each_adds": [0.27, 0.02], "other_optical_frequencies_cm-1": [18, 38, 168, 169, 244, 248, 287, 356], "highest_polar_longitudinal_frequency_cm-1": 355}, "measured": ["Measured: electronic permittivity 17.1 (2H, in the basal plane, infrared reflectivity).", "Measured on MoSe2 (bilayer, P63/mmc): highest zone-centre phonon 354 cm⁻¹ (few layers, 2 layers, 4 K, near-resonant Raman).", "Measured on MoSe2 (2H, P63/mmc): highest zone-centre phonon 353 cm⁻¹ (few layers, film, 2 layers, 300 K, confocal Raman).", "Measured: refractive index 3.26 (2H, at 400 nm, Kramers-Kronig reflectivity).", "Measured: refractive index 4.22.", "Measured: size of the birefringence 1.44 (layered, uniaxial, at 1550 nm, optically negative, spectroscopic ellipsometry).", "Measured: static permittivity 17.8 (2H, in the basal plane, infrared reflectivity)."], "structure": {"cell": {"a": 3.309, "c": 13.226}, "sites": [["Mo", "2b", 0, 0, 0.25], ["Se", "4f", "1/3", "2/3", 0.1248]], "relaxed_in": "r²SCAN+rVV10", "starting_structure": "a calculated one from the Materials Project"}, "ground_state": {"method": "r²SCAN+rVV10", "program": "dft", "energy_above_hull_meV_per_atom": 6, "magnetic_order": "none"}, "notes_on_the_results": {"notes": ["Of the 0.29 that the ions add to the mean permittivity, 0.27 comes from the vibration at 287 cm⁻¹ (kinetic energy 62% Mo and 38% Se). The polar vibrations' mean frequency, weighted by what each adds and taken over inverse squares, is 289 cm⁻¹.", "The lowest optical vibration's kinetic energy is 62% Se and 38% Mo, and the highest one's 61% Mo and 39% Se.", "The lowest frequency is too near zero to tell whether the crystal would distort, since for such a vibration a real one under 20 cm⁻¹ can't be told from an imaginary one.", "The structure's symmetry forbids piezoelectricity.", "The remaining notes are on the crystal's structure and ground state.", "The crystal lies 6 meV per atom above another structure of this formula, one from the Materials Project in space group R3m.", "At its size, the gap in r²SCAN+rVV10 is typically 20 to 40% too narrow, by our tests, and can be under half the real one."]}, "run_times": {"this_property": ["r²SCAN+rVV10 finite-difference Γ-point phonons with their ground state (6 atoms, 128 k-points): 21 s on 16 vCPUs (AMD EPYC).", "r²SCAN DFPT permittivity and Born charges with their ground state (6 atoms, 128 k-points, 128-point k-mesh for the field's response in a reduced basis): 60 s on 4 vCPUs (AMD EPYC).", "Together these used 9.6 vCPU-minutes."]}}